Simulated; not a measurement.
{"formula": "BaTe3", "space_group": "P-42_1m", "property": "point defect", "of": {"defect": "F on Te's site", "site": ["Te", "4e", 0.2001, 0.7001, 0.4961]}, "method": {"name": "r²SCAN+rVV10 supercell at one k-point, searched from several starting structures in PBEsol, corrected for its size, and set against HSE06's band edges", "program": "VASP 6.6.1, with our DFT code for the band edges and the permittivity, and pydefect 0.10.1 for the correction", "known_error": "Twenty donors' levels were 0.15 eV from measured ones on average, but the seven deeper than 0.1 eV were 0.4 off and the worst 1.4, and localised holes were up to 0.8 eV too deep; formation energies were 0.5 eV off for Schottky and Frenkel pairs, nearly all in halides, and a like calculation of neutral oxygen vacancies was 0.8 eV off."}, "notes": ["Charges from +1 to −1 were calculated, in a supercell of 48 atoms whose images lie 11.3 Å apart. There, at one mean-value k-point, away from Γ, VASP relaxed 13 defect structures with PBEsol, and then, with r²SCAN+rVV10, the best at each charge that the defect held. A relaxation stops, often at its first step in the second functional, once it is predicted to gain under 4 meV more in the first or 8 meV in the second, and that gain is counted. One that runs out of steps may have up to 50 meV left. The size correction (after Kumagai and Oba) uses a static permittivity of 20 to 25 by axis. Of two sites it is on the one that is lowest at a charge of +1, by 1.58 eV in PBEsol. Its other charges were started only there, and on another site its levels may differ.", "F₂ is taken as no richer than at 1000 K and 1 bar, and all else is at 0 K.", "The remaining notes are on the crystal's structure and ground state.", "Without spin–orbit coupling, a narrow gap in r²SCAN+rVV10 of a compound of Sb, Te, Hg or Tl can be too wide as well as too narrow."], "caution": "Some of these results are doubtful; see the notes after them.", "values": {"host_band_gap_eV": 1.5, "stable_charges": [1, 0, -1], "transition_levels": [{"charges": "+1/0", "above_valence_band_eV": 0.52, "below_conduction_band_eV": 0.98}, {"charges": "0/-1", "above_valence_band_eV": 0.55, "below_conduction_band_eV": 0.94, "kind": "hole localised at the defect"}], "formation_energy_with_fermi_level_at_valence_band_top_eV": {"+1": 1.14, "0": 1.66, "-1": 2.21}, "formation_energy_with_fermi_level_in_mid_gap_eV": 1.46, "growth_for_these_energies": {"favours_the_defect": "most", "chemical_potentials_from_elements_at_0_K_eV": {"F": -4.16, "Te": 0.0}, "in_equilibrium_with": ["elemental Te", "solid BaF₂ from the Materials Project"]}, "unpaired_electrons": {"+1": 0, "0": 1, "-1": 0}}, "structure": {"cell": {"a": 7.967, "c": 4.415}, "sites": [["Ba", "2a", 0, 0, 0], ["Te", "2c", 0, 0.5, 0.1175], ["Te", "4e", 0.2001, 0.7001, 0.4961]], "relaxed_in": "r²SCAN+rVV10", "starting_structure": "a calculated one from the Materials Project"}, "ground_state": {"method": "r²SCAN+rVV10", "program": "our DFT code", "energy_above_hull_meV_per_atom": 0, "magnetic_order": "none"}, "notes_on_the_results": {"notes": ["Aligned by the mean electrostatic potential, HSE06's valence-band top lies 0.26 eV below r²SCAN+rVV10's, and its conduction-band bottom 0.19 eV above r²SCAN+rVV10's, whose gap is 1.05 eV with the supercell's settings. These values leave out spin–orbit coupling, which narrows the ground state's gap by 0.10 eV. Unless it is said below, a deep level stays put while those edges move, so its depth changes by that edge's shift.", "At the level (0/−1) the hole is localised on a pair of Te that were 3.92 Å apart. Its energy is taken from the orbital that it empties, in the distorted cell with that orbital filled, since r²SCAN would spread it out, and moves with the valence-band top from r²SCAN to HSE06. In our tests holes that spread this far over their neighbours came out 0.2 to 0.3 eV too deep in a cell of the usual size.", "At a charge of +1, it has 2 Ba at 2.57 Å and 1 Te at 2.83 Å, where Te had 1 Te at 2.81 Å (of which 1 Te is now 4.15 Å away), and lies 1.3 Å off the site. At a charge of −1, it has 2 Ba at 2.44 Å, where Te had 1 Te at 2.81 Å (of which 1 Te is now 3.43 Å away), and lies 1.4 Å off the site. At a charge of 0 the defect has the localised hole. It is shared by two Te, which close from 3.92 to 3.53 Å and hold 39% and 21% of its orbital.", "The following capture's numbers are only for information, and aren't settled, since the carrier is loosely trapped, and in GaN such a one's emission came out 0.8 eV too low. At a charge of 0 the defect can capture an electron from the conduction-band bottom, which frees 0.94 eV. The atoms then move, by 5.2 amu^½ Å in mass-weighted distance, and give 0.32 eV to phonons, so the emission peaks at 0.62 eV. Of that relaxation, 0.08 eV is the correction for the cell's size, mostly for the ions' polarisation beyond it. The motion and its forces are only those within the cell. By the forces that set off that motion, the phonons' mean energy is 13 meV, and so the Huang–Rhys factor is 26. That makes the band 0.15 eV wide at half its height in the cold, and 0.31 eV at 300 K. The two states' parabolas cross 0.30 eV up, which is the classical barrier to capture without light. Any error in HSE06's gap passes into these energies.", "The charge 0 is stable by only 0.02 eV, which is within this method's error, so it may not be stable at all. Only the nearest neighbours are listed, so longer bonds may be left out."]}, "run_times": {"this_property": ["Our DFT code, r²SCAN single point, 2 runs (8 atoms): 7 s (45 k-points) and 15 s (160 k-points) on 4 vCPUs (AMD EPYC).", "Our DFT code, r²SCAN single point with band energies, 5 runs (8 atoms): from 9 s (45 k-points, bands at 13 k-points) to 17 s (45 k-points, bands at 41 k-points) on 4 vCPUs, summing to 69 s.", "Our DFT code, HSE06 single point with band energies (8 atoms, 54 k-points, bands at 6 k-points): 2.2 min on 16 vCPUs (AMD EPYC).", "Our DFT code, r²SCAN DFPT Γ-point phonons, permittivity and Born charges with their ground state (8 atoms, 80 k-points, further k-points of its own for the field's response): 3.0 min on 4 vCPUs (Intel Xeon 6975P-C).", "pydefect, finite-size charge corrections, 24 runs: 2 to 4 s each on 4 vCPUs (AMD EPYC), summing to 74 s.", "Its runs, timed or not, include those on the perfect crystal, and any on an element, but not those behind its hull of competing phases."]}}